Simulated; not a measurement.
{"material": "amorphous SiO₂/largely crystalline HfO₂ with an oxide layer of 50% P and 50% Y", "family": "dipole layers between amorphous silica and largely crystalline hafnia", "design": {"dopant": "P", "codopant": "Y", "share": 50}, "added_cations_1e14_per_cm2": {"P": 3.63, "Y": 3.63}, "method": "Learned potentials made this structure. NEP89 quenched the two films, and PET-MAD relaxed them, and then, with every mass set to 25 u, melted the middle of the stack at 5000 K, held it at 3200 K for 4.5 ps, cooled it to 1400 K in 9 ps and then to 100 K, and relaxed it. r²SCAN at 500 eV (PAW, Γ point, dipole correction) then relaxed it for up to 12 steps, towards 0.12 eV/Å. Atoms tagged 0 stayed where the potentials put them, and those tagged 2 moved as one body. A threshold shift is the vacuum step of a blank, which is the same stack with a layer of HfO₂, less this stack's. In trials with P alone, no chain of bonds joined the silica to the hafnia in 3 of 16 cells. The shift of such a cell is that of two separate faces with the oxide between them, and not of a bonded gate stack.", "check_against_measurements": "This method missed its check: for six elements, differences between mean shifts were 0.32 V off, where 0.25 was allowed and predicting no change gives 0.44. That supports a large change's direction, and not its size. The other quantities are unchecked. No measured shift was compared for P. Measured with Y alone, in other stacks: −0.14 V for 0.1 nm of its oxide, and −0.22 V for 0.7 nm (Zheng et al., IEEE Transactions on Electron Devices, 2022).", "limits": "There is no silicon channel, gate metal or fixed charge, and the layer was put at the interface by hand. The potentials have no explicit long-range electrostatics. PET-MAD's energies favour large dipoles more than r²SCAN's do, so it probably exaggerates differences between layers. The slab's free faces can set its gap.", "note": "This is one small glass. Its step scatters by about 0.8 V from glass to glass, so only the mean of many is a prediction. A state's shares are as the DFT code divides it among the atoms, and another division would give other shares.", "caution": "Some of these results are doubtful; see the notes after them.", "zero_of_the_shifts": "The blank only adds HfO₂ to HfO₂, which should shift nothing, yet its vacuum step lies 0.26 ± 0.05 V from that of the stack with no layer, for an unknown cause. So the zero of these shifts is unsure by about that much, and those from the blank were mostly more negative than the measured ones.", "threshold_shift_of_all_cells_V": {"mean": -0.352, "standard_error": 0.103, "cells": 126, "mean_from_the_stack_with_no_layer": -0.091}, "r2SCAN": {"vacuum_step_hafnia_less_silica_eV": -1.183, "slab_gap_eV": 4.008, "highest_filled_state_shares": {"Si": 0.0, "O": 0.95, "Hf": 0.04, "Y": 0.0, "P": 0.0}, "lowest_empty_state_shares": {"Si": 0.0, "O": 0.4, "Hf": 0.59, "Y": 0.01, "P": 0.0}, "threshold_shift_V": -1.122, "largest_force_left_eV_per_angstrom": 0.391, "dopants": {"P": {"effective_coordination_number": 3.88, "oxygen_bond_angstrom": 1.534, "share_of_its_oxygens_on_Si": 0.33, "share_of_its_oxygens_on_Hf": 0.33}, "Y": {"effective_coordination_number": 4.7, "oxygen_bond_angstrom": 2.223, "share_of_its_oxygens_on_Si": 0.43, "share_of_its_oxygens_on_Hf": 0.48}}, "Si_O_Si_bridges": 41, "oxygens_on_one_Si": 14, "O_O_bonds": 0}, "structure_from_the_learned_potentials": {"cell_angstrom": [10.5, 10.5, 30.0], "elements": "Si O Si Si Si O O Si O O Si O O O O O Si O Si O O O O Si O Si Si O O O O Si O O O Si Si Si O O O Si Si Si Si O Si O O O O O O Si O O Si O O O O O O O O O Si O O Si O O Hf Hf O O O O Hf O Hf O O O O O O O Hf O O O O Hf Hf O O O Hf Hf O O Hf Hf O O O Hf O O O O O O O Hf Hf O Hf O O O O O O O O Hf O Hf O Hf Hf O O Hf O Hf O Hf O Hf Hf O Y O O O O Y P O O O O O P O O O O Y O P Y P O O", "tags": "000101000001100001110101011000110100001110110110101011000011010011101011212221211122111211212222122122212211221122212211112211121211211221221111111111111111111111111111", "positions_angstrom": [[4.517, 4.554, 6.341], [3.075, 4.313, 7.034], [4.161, 9.939, 6.358], [5.631, 5.774, 11.37], [8.043, 7.101, 6.424], [4.013, 0.667, 10.497], [4.951, 3.144, 5.685], [3.866, 0.668, 8.839], [1.1, 3.578, 8.701], [8.564, 9.489, 8.79], [5.426, 1.963, 6.702], [6.492, 6.67, 12.38], [10.246, 2.288, 13.114], [9.339, 2.092, 8.429], [1.422, 2.11, 6.594], [8.844, 5.83, 5.827], [1.598, 0.598, 7.175], [8.017, 8.703, 12.07], [5.076, 2.642, 14.066], [5.945, 6.358, 9.842], [9.036, 8.365, 6.486], [3.488, 6.116, 18.82], [6.899, 2.22, 7.267], [3.307, 5.027, 15.236], [2.257, 0.732, 8.653], [2.976, 6.558, 12.708], [9.885, 3.555, 12.17], [7.51, 6.721, 7.922], [4.508, 1.939, 8.056], [8.569, 0.456, 6.533], [3.706, 10.286, 13.155], [0.158, 6.388, 12.075], [5.689, 4.797, 7.448], [4.231, 9.177, 15.679], [2.621, 10.382, 6.139], [6.006, 6.187, 8.22], [9.541, 4.578, 6.543], [8.461, 1.982, 7.048], [5.888, 9.063, 13.543], [1.704, 6.912, 11.816], [10.08, 6.955, 13.446], [9.264, 9.726, 7.322], [2.018, 2.732, 16.346], [4.362, 9.101, 14.041], [1.624, 3.633, 7.148], [9.816, 6.613, 10.739], [3.556, 0.963, 12.053], [5.227, 0.574, 5.887], [4.078, 5.807, 11.765], [0.638, 4.596, 6.284], [1.766, 2.084, 14.855], [5.017, 7.252, 7.5], [4.334, 2.241, 12.671], [7.047, 8.041, 13.119], [9.304, 4.631, 8.177], [4.519, 5.859, 5.35], [5.155, 7.275, 5.873], [0.322, 10.137, 7.367], [8.365, 4.091, 12.388], [5.426, 1.458, 15.048], [6.736, 7.377, 5.489], [2.045, 4.383, 16.094], [4.384, 8.617, 5.452], [4.37, 9.854, 7.998], [0.378, 4.77, 12.467], [9.916, 3.23, 10.612], [1.045, 1.441, 13.556], [8.979, 3.137, 6.026], [7.528, 7.532, 14.635], [10.008, 3.449, 9.062], [7.183, 1.95, 11.592], [2.468, 5.612, 13.959], [3.674, 2.909, 23.13], [1.992, 6.524, 20.523], [8.917, 1.498, 22.644], [3.676, 1.536, 24.604], [1.926, 4.027, 22.827], [3.443, 0.375, 20.204], [0.175, 2.912, 23.125], [7.136, 0.003, 20.752], [5.283, 1.113, 20.389], [0.305, 5.335, 20.996], [5.422, 1.498, 22.644], [3.671, 6.796, 24.575], [9.054, 2.67, 18.938], [0.382, 8.022, 20.904], [8.569, 0.173, 18.683], [1.929, 9.283, 22.816], [5.159, 6.818, 20.506], [2.504, 8.634, 18.061], [7.174, 4.357, 24.648], [7.294, 2.622, 20.878], [3.67, 4.354, 24.65], [0.177, 8.166, 23.096], [5.422, 5.505, 24.214], [8.922, 4.024, 22.833], [8.825, 4.658, 15.004], [3.68, 9.592, 24.634], [8.927, 0.242, 24.222], [7.165, 9.168, 19.138], [5.422, 4.024, 22.838], [0.176, 4.357, 24.642], [7.177, 8.163, 23.1], [3.926, 4.106, 19.539], [0.173, 6.796, 24.568], [5.42, 6.752, 22.622], [3.8, 2.688, 21.024], [9.195, 6.782, 20.532], [5.431, 9.281, 22.819], [1.926, 6.756, 22.618], [4.256, 3.834, 14.796], [3.611, 5.314, 21.096], [7.171, 1.538, 24.605], [0.178, 9.594, 24.634], [0.176, 1.538, 24.595], [8.854, 1.287, 20.521], [3.678, 8.164, 23.097], [7.171, 6.797, 24.576], [7.168, 3.766, 19.121], [3.553, 7.929, 20.982], [8.597, 5.104, 19.666], [4.006, 6.194, 16.046], [8.918, 6.753, 22.618], [7.181, 9.593, 24.639], [5.827, 5.091, 19.702], [1.97, 3.488, 19.418], [0.46, 0.513, 19.488], [1.926, 5.505, 24.206], [8.912, 8.1, 19.07], [7.171, 2.91, 23.131], [0.05, 2.558, 21.026], [9.75, 1.294, 17.524], [8.924, 5.504, 24.208], [5.546, 7.858, 18.731], [7.108, 7.702, 20.877], [5.429, 0.242, 24.223], [1.93, 1.5, 22.642], [0.058, 4.333, 19.225], [8.926, 9.282, 22.816], [1.929, 0.242, 24.22], [7.314, 8.926, 16.789], [1.92, 1.632, 20.484], [3.977, 7.597, 17.464], [0.693, 6.319, 18.833], [0.475, 8.844, 18.682], [6.171, 4.254, 11.258], [5.384, 2.662, 18.978], [5.695, 0.049, 18.64], [9.839, 4.582, 17.189], [0.117, 6.012, 15.251], [7.05, 3.282, 12.16], [0.999, 8.234, 15.344], [0.264, 10.205, 16.637], [9.216, 7.276, 16.456], [9.135, 9.336, 15.044], [3.33, 2.193, 17.05], [0.202, 9.483, 15.252], [3.66, 7.775, 13.463], [0.811, 2.46, 17.359], [1.953, 1.305, 12.227], [0.594, 10.432, 14.103], [8.28, 7.897, 10.135], [8.815, 2.416, 16.176], [8.678, 3.975, 16.336], [4.7, 0.598, 16.808], [8.231, 8.219, 15.828], [6.429, 3.419, 13.584], [7.356, 4.156, 17.113]]}, "structure_after_r2SCAN": {"cell_angstrom": [10.5, 10.5, 30.0], "elements": "Si O Si Si Si O O Si O O Si O O O O O Si O Si O O O O Si O Si Si O O O O Si O O O Si Si Si O O O Si Si Si Si O Si O O O O O O Si O O Si O O O O O O O O O Si O O Si O O Hf Hf O O O O Hf O Hf O O O O O O O Hf O O O O Hf Hf O O O Hf Hf O O Hf Hf O O O Hf O O O O O O O Hf Hf O Hf O O O O O O O O Hf O Hf O Hf Hf O O Hf O Hf O Hf O Hf Hf O Y O O O O Y P O O O O O P O O O O Y O P Y P O O", "tags": "000101000001100001110101011000110100001110110110101011000011010011101011212221211122111211212222122122212211221122212211112211121211211221221111111111111111111111111111", "positions_angstrom": [[4.517, 4.554, 6.341], [3.075, 4.313, 7.034], [4.161, 9.939, 6.358], [5.538, 5.877, 11.348], [8.043, 7.101, 6.424], [4.019, 0.679, 10.471], [4.951, 3.144, 5.685], [3.866, 0.668, 8.839], [1.1, 3.578, 8.701], [8.564, 9.489, 8.79], [5.426, 1.963, 6.702], [6.323, 6.875, 12.312], [10.25, 2.553, 13.135], [9.339, 2.092, 8.429], [1.422, 2.11, 6.594], [8.844, 5.83, 5.827], [1.598, 0.598, 7.175], [7.876, 8.91, 11.923], [5.001, 2.636, 14.049], [5.998, 6.33, 9.827], [9.036, 8.365, 6.486], [3.339, 6.28, 18.363], [6.899, 2.22, 7.267], [3.283, 5.197, 14.912], [2.257, 0.732, 8.653], [2.884, 6.751, 12.428], [9.802, 3.749, 12.137], [7.51, 6.721, 7.922], [4.508, 1.939, 8.056], [8.569, 0.456, 6.533], [3.444, 10.414, 13.079], [0.061, 6.611, 11.892], [5.689, 4.797, 7.448], [4.083, 9.257, 15.503], [2.621, 10.382, 6.139], [6.006, 6.187, 8.22], [9.541, 4.578, 6.543], [8.461, 1.982, 7.048], [5.762, 9.315, 13.403], [1.601, 7.094, 11.548], [10.061, 7.309, 13.224], [9.264, 9.726, 7.322], [1.963, 3.015, 16.163], [4.228, 9.254, 13.885], [1.624, 3.633, 7.148], [9.68, 6.671, 10.57], [3.49, 1.082, 11.966], [5.227, 0.574, 5.887], [3.953, 6.0, 11.465], [0.638, 4.596, 6.284], [1.838, 2.188, 14.741], [5.017, 7.252, 7.5], [4.371, 2.263, 12.593], [6.903, 8.274, 12.971], [9.304, 4.631, 8.177], [4.519, 5.859, 5.35], [5.155, 7.275, 5.873], [0.322, 10.137, 7.367], [8.24, 4.158, 12.268], [4.974, 1.526, 15.16], [6.736, 7.377, 5.489], [1.962, 4.611, 15.753], [4.384, 8.617, 5.452], [4.37, 9.854, 7.998], [0.219, 5.024, 12.426], [9.944, 3.292, 10.618], [1.06, 1.656, 13.41], [8.979, 3.137, 6.026], [7.483, 7.753, 14.422], [10.008, 3.449, 9.062], [7.105, 2.099, 11.256], [2.416, 5.771, 13.652], [3.677, 3.139, 22.69], [1.974, 6.693, 20.098], [8.92, 1.728, 22.204], [3.679, 1.767, 24.164], [1.929, 4.257, 22.387], [3.421, 0.855, 19.296], [0.178, 3.142, 22.685], [7.194, 0.227, 20.332], [5.37, 1.41, 19.967], [0.284, 5.56, 20.627], [5.425, 1.728, 22.204], [3.674, 7.026, 24.135], [8.97, 2.836, 18.486], [0.391, 8.232, 20.498], [8.632, 0.337, 18.224], [1.932, 9.514, 22.376], [5.148, 6.998, 20.097], [2.508, 8.982, 17.763], [7.177, 4.587, 24.208], [7.231, 2.819, 20.449], [3.674, 4.584, 24.21], [0.18, 8.397, 22.656], [5.425, 5.735, 23.774], [8.926, 4.254, 22.393], [8.751, 5.03, 14.644], [3.683, 9.823, 24.194], [8.93, 0.472, 23.782], [7.157, 9.347, 18.731], [5.425, 4.255, 22.398], [0.179, 4.587, 24.202], [7.18, 8.393, 22.66], [3.888, 4.28, 19.005], [0.176, 7.027, 24.128], [5.423, 6.982, 22.182], [3.816, 2.892, 20.594], [9.21, 6.985, 20.111], [5.434, 9.511, 22.379], [1.929, 6.986, 22.178], [4.28, 4.038, 14.485], [3.625, 5.506, 20.619], [7.174, 1.769, 24.165], [0.181, 9.824, 24.194], [0.179, 1.768, 24.155], [8.904, 1.454, 20.086], [3.681, 8.394, 22.657], [7.174, 7.027, 24.136], [7.13, 4.003, 18.716], [3.553, 8.139, 20.54], [8.558, 5.286, 19.321], [3.977, 6.378, 15.693], [8.921, 6.983, 22.178], [7.184, 9.824, 24.199], [5.752, 5.33, 19.147], [1.909, 3.774, 19.1], [0.381, 0.66, 19.432], [1.929, 5.735, 23.766], [8.922, 8.33, 18.693], [7.174, 3.141, 22.691], [-0.003, 2.884, 20.561], [9.551, 1.56, 16.986], [8.927, 5.735, 23.768], [5.478, 8.084, 18.336], [7.092, 7.907, 20.448], [5.432, 0.473, 23.783], [1.933, 1.73, 22.202], [-0.008, 4.513, 18.869], [8.929, 9.512, 22.376], [1.932, 0.473, 23.78], [7.308, 9.119, 16.525], [1.896, 1.923, 20.072], [3.886, 7.792, 17.117], [0.596, 6.508, 18.461], [0.448, 9.165, 18.413], [5.944, 4.342, 11.501], [5.412, 2.872, 18.547], [5.748, 0.29, 18.273], [9.788, 4.763, 16.797], [0.12, 6.246, 14.968], [6.96, 3.28, 12.096], [1.012, 8.458, 15.115], [0.324, 10.512, 16.317], [9.217, 7.47, 16.185], [9.134, 9.569, 14.835], [3.268, 2.719, 17.002], [0.214, 9.702, 14.988], [3.617, 7.933, 13.183], [0.71, 2.628, 17.1], [1.928, 1.604, 12.051], [0.571, 10.622, 13.806], [8.125, 7.957, 10.082], [8.687, 2.716, 15.668], [8.591, 4.273, 15.926], [4.124, 0.662, 16.954], [8.237, 8.42, 15.582], [6.528, 3.076, 13.588], [7.288, 4.445, 16.714]]}, "notes_on_the_results": {"known_limit": "The melt's height was fixed by an assumed volume for each oxide, mostly near its crystal's, so the added thickness largely repeats that input, and says little about which volumes suit a glass. Also, the blank's own HfO₂ opens about two Si–O–Si bridges a cell, and leaves about four more oxygens on one Si, so a gain in bridges against the blank needn't mean that a layer makes any. "}, "run_times": ["melt and quench of 2 cells with the learned potential PET-MAD, 64 runs (168 atoms): 2,067 to 4,628 s each on 4 vCPUs (AMD EPYC, Intel Xeon).", "r²SCAN relaxation, 128 runs (168 atoms): 126 to 1,154 s each on 16 vCPUs (AMD EPYC, Intel Xeon).", "HSE06 single point, 4 runs (168 atoms): 426 to 1,003 s each on 16 vCPUs (AMD EPYC, Intel Xeon)."]}